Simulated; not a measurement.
{"formula": "CuCoRhF6", "space_group": "Pc", "property": "orbital make-up of the electronic states", "method": {"name": "r²SCAN+U (U = 2.3 eV on Co), with Löwdin's projections of the states", "program": "our DFT code", "known_error": "In our tests on eleven compounds of Cr to Ni, VASP's U, which acts on other orbitals than our DFT code's, gave the d states 1 to 9 points more of the valence edge, in one made the lowest empty state another band's, and moved the d states' centre up by up to 0.4 eV and the anion's p down by up to 0.6 in the five where those were compared, while another choice of orbitals often changes a share by 10 to 60% of itself."}, "notes": ["Our DFT code projects the states on free atoms' orbitals, made orthogonal by Löwdin's method, and our own script averages over energy, so counts and shares are approximate.", "A shell's centre is the mean energy of the middle 80% of its filled states, over all its element's atoms, and its marks are the means around their 10% and 90% points. Its count includes its share of the bonds, so a formally empty shell has one too.", "What a shell has below the lowest energy that is counted, as in the 2s bands of N, O and F, is left out, so its count can be short.", "Energies are from the Fermi level, and states are counted down to −12 eV. A shell may have gaps between its marks, so its centre is a mean and needn't be a level. Weight in a distant band can pull a mark far out, and the centre too.", "The U lowers the filled states of the shell that it acts on and raises the empty ones, so these figures depend on its size.", "Densities of states are of both spins, and are converged to about 5%, except beside narrow peaks and in dips. Those at the Fermi level are averaged over about 0.1 eV, so beside a steep edge they take in its tail.", "The rest of the states lies in shells that aren't named, such as most elements' outer s, or in no orbital, as between the atoms. Most metals' empty p shells aren't projected on, so their neighbours' counts and shares take in part of that weight.", "The remaining notes are on the crystal's structure and ground state.", "r²SCAN+U can choose the wrong magnetic order, or give one to a crystal that really has none."], "caution": "The crystal's structure or ground state is in some doubt; see the notes after the results.", "values": {"filled_shells": {"Cu 3d": {"electrons_per_atom": 9.4, "centre_eV": -1.74, "lower_mark_eV": -4.2, "upper_mark_eV": -0.7}, "Co 3d": {"electrons_per_atom": 7.1, "centre_eV": -4.31, "lower_mark_eV": -7.5, "upper_mark_eV": -2.4}, "Rh 4d": {"electrons_per_atom": 7.3, "centre_eV": -2.45, "lower_mark_eV": -7.5, "upper_mark_eV": -0.8}, "F 2p": {"electrons_per_atom": 5.7, "centre_eV": -6.34, "lower_mark_eV": -8.0, "upper_mark_eV": -4.1}}, "states_at_the_fermi_level_per_eV_per_atom": 0.39, "mean_states_per_eV_per_atom_in_ranges_from_the_fermi_level": {"−1.5 to 0 eV": 0.55, "−0.3 to 0 eV": 0.19, "0 to 0.3 eV": 0.18, "0 to 1.5 eV": 0.22}, "shares_at_the_fermi_level_percent": {"Cu 3d": 69, "F 2p": 15, "Rh 4d": 13, "Co 3d": 1, "the rest": 3}, "states_at_the_fermi_level_per_eV_per_atom_of_its_element": {"Cu 3d": 2.44, "Co 3d": 0.029, "Rh 4d": 0.45, "F 2p": 0.087}}, "structure": {"cell": {"a": 4.699, "b": 9.38, "c": 10.721, "beta": 113.47}, "sites": [["Cu", "2a", 0, 0.1264, 0], ["Cu", "2a", 0.0155, 0.3652, 0.5064], ["Co", "2a", 0.3258, 0.126, 0.3307], ["Co", "2a", 0.3427, 0.3747, 0.8404], ["Rh", "2a", 0.6671, 0.1214, 0.6666], ["Rh", "2a", 0.6777, 0.3812, 0.1707], ["F", "2a", 0.0231, 0.2837, 0.3288], ["F", "2a", 0.0513, 0.2321, 0.8527], ["F", "2a", 0.2682, 0.0259, 0.486], ["F", "2a", 0.3331, 0.4803, 0.0132], ["F", "2a", 0.3727, 0.2732, 0.6789], ["F", "2a", 0.3783, 0.2322, 0.1743], ["F", "2a", 0.6239, 0.0226, 0.8281], ["F", "2a", 0.6386, 0.478, 0.3302], ["F", "2a", 0.6833, 0.2212, 0.4976], ["F", "2a", 0.7125, 0.2827, 0.0095], ["F", "2a", 0.971, 0.0352, 0.1626], ["F", "2a", 0.9832, 0.469, 0.6724]], "relaxed_in": "r²SCAN+U (U = 2.3 eV on Co)", "starting_structure": "a calculated one from the Alexandria database"}, "ground_state": {"method": "r²SCAN+U", "program": "our DFT code", "energy_above_hull_meV_per_atom": 92, "magnetic_order": "ferrimagnetic", "kind_of_order_is_decided_in_this_method": false}, "notes_on_the_results": {"notes": ["Within 1.5 eV of the Fermi level the density of states, per eV and atom and averaged over about 0.1 eV, is highest (1.32) at the lower end of that range. Unaveraged, it is under 0.002, as in a gap or a very light band, from about +1.22 to +1.62 eV.", "The remaining notes are on the crystal's structure and ground state.", "The crystal's relaxation began in space group P4_2nm with 18 atoms in the primitive cell, and didn't keep that symmetry.", "The magnetic order is undecided, since the lowest states are too close to rank with confidence.", "Against the structure on which the magnetic orders were first compared, the lowest one's relaxation strains the crystal by up to 2.6% and shifts atoms by up to 0.22 Å.", "The electrons with a U may settle in several states, and this is the lowest that a search found in this cell.", "The crystal comes out as a metal with its U, which suits insulators: a U favours moments, and an order of charges or orbitals that would open a gap can be missed.", "The ground state leaves out spin–orbit coupling, which is strong on Rh, and can change or remove the moments, and with them the order and any gap."]}, "run_times": {"this_property": ["Our DFT code, r²SCAN+U single point with density of states (36 atoms, 128 k-points, 686-point k-mesh for the density of states, spin-polarised): 14 min on 16 vCPUs (AMD EPYC)."]}}